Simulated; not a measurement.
{"formula": "RbTlUCl6", "space_group": "P-31c", "property": "magnetic ground state among collinear orders", "method": {"name": "r²SCAN+U (U = 1 eV on uranium)", "program": "dft", "known_error": "On oxides and halides of Ce and uranium we have tested it on only two measured magnets, which are too few to give its error."}, "notes": ["The moments are spins alone, and a site's is that within a sphere whose radius is about 0.4 of its atom's shortest bond.", "The values with spin–orbit coupling rest on a further run, with no atom moved and the spins started along c. All the others leave it out. A small change in an actinide's spin doesn't show that the coupling matters little.", "The moments on uranium are the spins alone, without the orbital moment, which opposes the spin and is usually as large or larger. The real moments on uranium, and their order, may be quite different, or they may vanish.", "In our tests on UO₂, CeO₂ and CeF₃, the gap in r²SCAN+U was about 1 to 3 eV too narrow (against the measured gaps in Chen and Kaltsoyannis, J. Phys. Chem. C 126, 11426, 2022; Lukens et al., Chemical Science, 2023; and Itoh et al., Journal of Luminescence, 2009).", "With spin–orbit coupling a gap in r²SCAN+U is usually too narrow, so it needn't be nearer the real one than the gap without."], "caution": "Some of these results are doubtful; see the notes after them.", "values": {"magnetic_order": "ferromagnetic", "kind_of_order_is_decided_in_this_method": false, "net_moment_μB_per_formula_unit": 2.0, "magnetisation_T": 0.07, "site_moments_μB": {"U": 1.89}, "with_spin_orbit": {"sizes_of_spin_moments_μB": {"U": 1.78}, "net_spin_moment_μB_per_formula_unit": 1.9}, "without_it_on_the_same_k_points": {"sizes_of_spin_moments_μB": {"U": 1.89}, "net_spin_moment_μB_per_formula_unit": 2.0}}, "structure": {"cell": {"a": 7.814, "c": 12.682}, "sites": [["Rb", "2b", 0, 0, 0], ["Tl", "2c", "1/3", "2/3", 0.25], ["U", "2d", "2/3", "1/3", 0.25], ["Cl", "12i", 0.054, 0.3928, 0.6304]], "relaxed_in": "r²SCAN+U (U = 1 eV on uranium)", "starting_structure": "a calculated one from the Alexandria database"}, "ground_state": {"method": "r²SCAN+U", "program": "dft", "energy_above_hull_meV_per_atom": 19}, "notes_on_the_results": {"notes": ["The magnetic order is undecided, since the lowest states are too close to rank with confidence. One of them has opposed spins and no net moment, and the values are for another. The spins lie 7.8 Å or more apart and hardly couple, so they would be paramagnetic at all but the lowest temperatures.", "This is the lowest state found from six collinear starts. With the full k-points, and relaxed only where that promised a gain, the best other state, in which the share of U–U pairs that are opposed is all at 7.78 Å, lies within 0.1 meV per U of it.", "The electrons with a U may settle in several states, and this is the lowest that a search found in this cell."]}}